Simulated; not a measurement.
{"fragment": "Sc(CH3)Cl2", "formula": "ScCH3Cl2", "face": "Al₃Sc(111)", "about": "Part of a network of reactions for the thermal atomic layer deposition of Al3Sc on itself. The slab was cut from the crystal at rev-vdW-DF2's lattice (a = 4.094 Å), and is 7.3 Å thick, with its lowest 50% of atoms held and Al and Sc outermost. In rev-vdW-DF2 it had the lowest surface energy of 9 endings of 5 low-index faces that aren't polar, each in its smallest cell, at chemical potentials midway between those of the film's equilibria with its two neighbouring solids. In rev-vdW-DF2's tests of this slab with Cl, CO and an adatom, a finer k-mesh than the energies' moved an energy of adsorption by up to 0.03 eV (2.3%), a wider cell (where the site was the same) by 0.04 eV (2.8%), and more held layers by 0.11 eV (7.6%), where the percentages are of those energies' mean size.", "method": "Plane-wave PAW DFT. rev-vdW-DF2 made the structures and vibrations, from starts that learned potentials proposed, and r²SCAN+rVV10, optB88-vdW and RPBE are single points on those structures. optB88-vdW is close kin to rev-vdW-DF2, so their agreement shows little, and RPBE has no dispersion, so it binds large fragments too weakly. A star marks what is adsorbed. Each fragment is alone in its cell on a clean face, where a film that grows is crowded and rough. Energies are electronic, with no zero-point energy unless they say so. The slab is Al48Sc16, with its lowest 32 atoms held, in a cell of 1.16 nm² by 25 Å, with a dipole correction. Its k-mesh is 2×2 shifted for structures and 3×3 shifted for energies, which are extrapolated from a Gaussian smearing of 0.2 eV. Each energy had a search for lower electronic states. rev-vdW-DF2's also tested for a magnet, and the other methods have spin only where it found one. Free molecules and solids were relaxed in rev-vdW-DF2 too, in cells and meshes of their own, and each method has one cutoff for them and the slab. Atoms count as bonded within 1.22 times the sum of their covalent radii plus 0.1 Å, and hollows of different stacking aren't told apart. Wavenumbers are with the slab held still, so by the reduced mass the stretch of a bond to one of its atoms is too low, by up to about half where that atom is much the lighter.", "search": "The learned potential PET-MAD relaxed 112 starts, which were made by docking it at random sites. It then tried 64 changes to the lowest. Another learned potential relaxed 144 more starts. DFT relaxed 5 of the proposed structures.", "known_errors": ["Against 9 binding energies of H, O and small molecules on Ru, Rh and Ir, derived from measurements, the mean absolute error was 0.33 eV (29% of the mean size) in rev-vdW-DF2, 0.49 (43%) in r²SCAN+rVV10, 0.33 (29%) in optB88-vdW and 0.29 (25%) in RPBE. In rev-vdW-DF2, all of them were too strong. RPBE's error is mostly that of NH₃ and two alkanes, which it binds too weakly or not at all. In rev-vdW-DF2, 7 differences between them of over 0.2 eV (0.61 on average) were 25% off, and 100% had the right sign. So rev-vdW-DF2 missed our pass mark (0.2 eV and 25%, with differences under 50% off and 85% right in sign). Trends between faces are barely tested. No measured case had a halogen, a precursor or a large ligand, or was on Mo or a compound.", "In all 26 whole reactions that were checked against tabulated enthalpies (of metal halides, carbonyls and RuO₄), all four methods put the way from the gaseous precursor to the film too far uphill, by a mean 1.6 to 1.9 eV a molecule (47% to 57% of the mean size). Their spread doesn't show this error, and how it's shared among the steps is unknown.", "A random 75 early fragments were searched again, about three times as hard and from another seed. In rev-vdW-DF2 that found a state over 0.1 eV lower (3% of a mean formation energy) in 6 of them, by at most 0.8 eV. The larger ones among them had had about 50 to 65 starts on PET-MAD, where later ones have 112."], "first_starts_that_became_something_else_on_PET-MAD": {"ScCl2* + CH3*": 4}, "formation_energy_eV": {"reaction": "Sc(solid) + CH4(g) + 2 HCl(g) → Sc(CH3)Cl2* + 1.5 H2(g)", "rev-vdW-DF2": -4.69, "r²SCAN+rVV10": -4.96, "optB88-vdW": -4.93, "RPBE": -3.56, "range": "1.40 eV, 31% of their mean size (0.27 eV without RPBE)", "signs": "agree"}, "in_rev-vdW-DF2": {"bonded": "Sc to 3 Al and 1 Sc; C to 1 Sc; Cl to 1 Sc (×2)", "bonds_to_the_slab_Å": {"Sc1–Al(s)": [2.82, 2.82, 2.87], "Sc1–Sc(s)": [3.55], "C2–Sc(s)": [2.55], "Cl6–Sc(s)": [2.6], "Cl7–Sc(s)": [2.6]}, "own_bonds_Å": {"Sc1–C2": 2.27, "C2–H3": 1.11, "C2–H4": 1.11, "C2–H5": 1.11, "Sc1–Cl6": 2.51, "Sc1–Cl7": 2.51}, "bader_charge_e": -0.55, "bader_charges_e": {"Sc1": 1.53, "C2": -0.58, "H3": -0.01, "H4": -0.03, "H5": -0.01, "Cl6": -0.73, "Cl7": -0.73}, "work_function_eV": {"clean": 4.43, "with_it": 4.5}, "d_band_centre_of_the_bonded_atoms_when_clean_eV": 1.95, "largest_move_of_a_slab_atom_Å": 0.35, "wavenumbers_cm-1": "63 67 87 105 108 155 160 178 216 226 279 283 338 451 510 1166 1348 1395 2809 2869 2904", "poses_and_their_eV_above_it_on_the_structures_mesh": [["Sc to 3 Al and 1 Sc; C to 1 Sc; Cl to 1 Sc (×2)", 0.0], ["Sc to 3 Al and 1 Sc; C to 1 Sc; Cl to 1 Sc (×2)", 0.07], ["Sc to 3 Al and 1 Sc; C to 1 Sc; Cl to 1 Sc (×2)", 0.08]], "structure_Å": "Sc1 0.00 0.00 1.86; C2 0.01 2.18 2.49; H3 0.90 1.98 3.12; H4 0.01 3.29 2.40; H5 -0.89 1.98 3.12; Cl6 2.09 -1.19 2.57; Cl7 -2.09 -1.20 2.57; Sc(s) 0.00 3.09 0.10; Al(s) 0.00 -1.96 -0.25; Al(s) -1.63 0.82 -0.29; Al(s) 1.63 0.82 -0.30; Sc(s) 2.82 -1.73 0.13; Sc(s) -2.82 -1.73 0.13"}, "run_times": ["a search for a fragment's poses with the learned potential PET-MAD (71 atoms): 495 s on 16 vCPUs (AMD EPYC).", "relaxations with a learned potential, and not DFT (71 atoms): 20 s on one shared H100.", "rev-vdW-DF2 relaxation of a slab, 6 runs (64 to 71 atoms): 17 to 139 s each on 16 vCPUs (AMD EPYC).", "rev-vdW-DF2 single point on a slab, with a search for lower electronic states, 3 runs (64 to 71 atoms): 14 to 201 s each on 16 vCPUs (AMD EPYC).", "r²SCAN+rVV10 single point on a slab, with a search for lower electronic states, 2 runs (64 to 71 atoms): 59 to 94 s each on 16 vCPUs (AMD EPYC).", "optB88-vdW single point on a slab, with a search for lower electronic states, 2 runs (64 to 71 atoms): 23 to 38 s each on 16 vCPUs (AMD EPYC).", "RPBE single point on a slab, with a search for lower electronic states, 2 runs (64 to 71 atoms): 12 to 42 s each on 16 vCPUs (AMD EPYC).", "rev-vdW-DF2 force constants of an adsorbate by finite differences in the DFT code, 2 runs (71 atoms): 268 to 331 s each on 16 vCPUs (AMD EPYC)."]}